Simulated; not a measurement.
{"series": "Ta between the atoms in different crystals, at a charge of +1, as a scatterer of heat", "what_changes": "the host, in order of its own conductivity", "about": "These values are gathered from the members' own records, and the series may have further members that aren't given here. A pair of members is compared in the methods that have both. The methods disagree on it if two put it in opposite orders, each by more than any stated margin, and it's otherwise too close to tell if one is within that margin. Signs are counted likewise. A percentage is null where the mean size is within the margin. Agreement between methods doesn't show that they're right.", "quantities": [{"quantity": "the thermal resistivity that 1e20 defects per cm³ add at 300 K, in m K/kW", "methods_and_checks": ["Each value is from VASP's force constants in that method, our T-matrix for one defect, and phono3py's Boltzmann equation, with our own sum over the three lowest branches. HSE06 and PBEsol take part of their force constants from r²SCAN, so the three aren't independent. Scattering by free carriers is left out, and for dopants that give them the measured added resistivity is typically four times r²SCAN's. For other impurities r²SCAN's is typically off by a factor of 1.6, either way. Both missed our pass mark of 1.5. Defects nearly always lower the conductivity, so the tally of signs says little here."], "members": [{"member": "BP", "r²SCAN": 11.3, "HSE06": 11.0, "PBEsol": 11.2}, {"member": "BAs", "r²SCAN": 16.6, "HSE06": 16.7, "PBEsol": 15.7}], "agreement": {"all methods": {"on_each_member's_sign": {"agree": 2, "disagree": 0}, "on_each_pair's_order": {"agree": 1, "disagree": 0}}, "HSE06 against r²SCAN": {"on_each_member's_sign": {"agree": 2, "disagree": 0}, "on_each_pair's_order": {"agree": 1, "disagree": 0}, "mean_difference": -0.1, "mean_absolute_difference_as_percent_of_the_mean_size": 1.4, "mean_absolute_difference_in_changes_between_members_as_percent_of_their_mean_size": 7.5}, "PBEsol against r²SCAN": {"on_each_member's_sign": {"agree": 2, "disagree": 0}, "on_each_pair's_order": {"agree": 1, "disagree": 0}, "mean_difference": -0.5, "mean_absolute_difference_as_percent_of_the_mean_size": 3.6, "mean_absolute_difference_in_changes_between_members_as_percent_of_their_mean_size": 15.1}}}, {"quantity": "the fall in the conductivity, as a mean over directions, at 300 K with 1e20 defects per cm³, in per cent", "methods_and_checks": ["Each value is from VASP's force constants in that method, our T-matrix for one defect, and phono3py's Boltzmann equation, with our own sum over the three lowest branches. HSE06 and PBEsol take part of their force constants from r²SCAN, so the three aren't independent. Scattering by free carriers is left out, and for dopants that give them the measured added resistivity is typically four times r²SCAN's. For other impurities r²SCAN's is typically off by a factor of 1.6, either way. Both missed our pass mark of 1.5. Defects nearly always lower the conductivity, so the tally of signs says little here."], "members": [{"member": "BP", "r²SCAN": 83.7, "HSE06": 84.9, "PBEsol": 84.2}, {"member": "BAs", "r²SCAN": 96.0, "HSE06": 96.4, "PBEsol": 95.1}], "agreement": {"margin": 1.0, "all methods": {"on_each_member's_sign": {"agree": 2, "disagree": 0}, "on_each_pair's_order": {"agree": 1, "disagree": 0}}, "HSE06 against r²SCAN": {"on_each_member's_sign": {"agree": 2, "disagree": 0}, "on_each_pair's_order": {"agree": 1, "disagree": 0}, "mean_difference": 0.8, "mean_absolute_difference_as_percent_of_the_mean_size": 0.9, "mean_absolute_difference_in_changes_between_members_as_percent_of_their_mean_size": 6.5}, "PBEsol against r²SCAN": {"on_each_member's_sign": {"agree": 2, "disagree": 0}, "on_each_pair's_order": {"agree": 1, "disagree": 0}, "mean_difference": -0.2, "mean_absolute_difference_as_percent_of_the_mean_size": 0.8, "mean_absolute_difference_in_changes_between_members_as_percent_of_their_mean_size": 11.4}}}]}